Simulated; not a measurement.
{"formula": "SrNi2In3", "space_group": "Cmcm", "property": "electric field gradients and quadrupole couplings", "method": {"name": "r²SCAN", "program": "our DFT code", "known_error": "In our tests on 74 crystals, 83 quadrupole couplings of various elements lay typically 10% from the measured ones, and within 25% four times in five, though small ones can be far off."}, "notes": ["The gradients are for atoms at rest. Vzz is the tensor's principal value of largest size. A coupling is the size of eQVzz/h, for the isotope's tabulated quadrupole moment Q (Stone, IAEA, INDC(NDS)-0833, 2021). A site's number counts its element's sites in the structure's order.", "Spin–orbit coupling is left out, which can move the gradients at and beside In. In our tests it moved some heavy elements' by next to nothing, and Bi's in Bi₂Se₃ by over half.", "The gradient at Ni is less sure than the known error says. In our repeats of gradients over 0.3 × 10²¹ V/m² that passed our other checks, our DFT code's and VASP's sizes differed by over a quarter at 17 of 48 sites of Ni and 12 of 44 of Ir, against 4% of all others."], "caution": "Some of these results are doubtful; see the notes after them.", "values": {"sites": {"Sr": {"Vzz_1e21_V_per_m2": -3.54, "asymmetry": 0.22, "isotope": "87Sr", "quadrupole_coupling_size_MHz": 26.1, "highest_NQR_line_MHz": 4.33}, "Ni": {"Vzz_1e21_V_per_m2": 1.49, "asymmetry": 0.05, "isotope": "61Ni", "quadrupole_coupling_size_MHz": 5.85, "highest_NQR_line_MHz": 2.93}, "In1": {"Vzz_1e21_V_per_m2": 12.8, "asymmetry": 0.68, "Vzz_axis": "along b", "isotope": "115In", "quadrupole_coupling_size_MHz": 238, "highest_NQR_line_MHz": 38.2}, "In2": {"Vzz_1e21_V_per_m2": -12.5, "asymmetry": 0.74, "Vzz_axis": "at 36° to its shortest bond (to Ni)", "isotope": "115In", "quadrupole_coupling_size_MHz": 234, "highest_NQR_line_MHz": 37.2}}}, "structure": {"cell": {"a": 10.83, "b": 8.453, "c": 5.551}, "sites": [["Sr", "4c", 0, 0.1527, 0.25], ["Ni", "8e", 0.2964, 0, 0], ["In", "4c", 0, 0.5506, 0.25], ["In", "8g", 0.1939, 0.7829, 0.25]], "relaxed_in": "r²SCAN", "starting_structure": "a calculated one from the Alexandria database"}, "ground_state": {"method": "r²SCAN", "program": "our DFT code", "energy_above_hull_meV_per_atom": 77, "magnetic_order": "none"}, "notes_on_the_results": {"notes": ["By Löwdin's projections, In1's p orbital along the axis of Vzz holds 0.71 electrons, and the two across it 0.81 each on average; In2's p orbital along the axis of Vzz holds 0.86 electrons, and the two across it 0.74 each on average. These counts move charge from anions to cations, so they compare only between sites with like neighbours, and to about 0.03 electron. In our tests an imbalance of under 0.2 electron followed the gradient poorly.", "At Sr and Ni, a coarser mesh of k-points may change the gradient by up to a quarter, or by 0.04 × 10²¹ V/m² where it is small."]}, "run_times": {"this_property": ["Our DFT code, r²SCAN single point with electric field gradients, 2 runs (12 atoms): 20 s (360 k-points) and 31 s (720 k-points) on 16 vCPUs (Intel Xeon).", "Our DFT code, r²SCAN single point (12 atoms, 360 k-points): 31 s on 16 vCPUs (Intel Xeon).", "Together these used 22 vCPU-minutes."]}}